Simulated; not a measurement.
{"material": "amorphous InGaZnO₄", "defect": "Ni in place of Ga", "method": "These results are calculated by density functional theory, in the hybrid HSE06 unless a key names another functional. The film is modelled by 6 periodic cells, with no surface, which were chosen from 8 for a low energy and a wide gap. First the learned potential PET-MAD-S 1.6 quenched them from the melt at about 60 K/ps, with springs to keep hot anions from pairing. r²SCAN then aged each by keeping whichever of over 100 local disturbances lowered it, and r²SCAN+rVV10 relaxed it to zero stress. Plain r²SCAN then relaxed its atoms once more. Each site is a random Ga atom of a cell. The film only relaxes about the defect, and isn't melted or annealed with it, so an impurity that was there during growth may be bonded otherwise. Our plane-wave PAW DFT code relaxed each charge at fixed volume and spin, first in r²SCAN (500 eV) from distorted starts and from the neighbouring charges' structures, and then in HSE06 (450 eV) from the best of those, and at some sites also from the bond that two holes make in the cell with nothing added, at the k-point (¼, ¼, ¼), with Γ too for the band edges. Spin–orbit coupling and zero-point motion are left out. Charged cells have Kumagai and Oba's correction, and vertical levels that of Gake et al., both in our own code, with the film's dielectric constants from perturbation theory in r²SCAN, at Γ in one to three of its cells. A carrier that is trapped away from the defect gets a point charge of its own, even in a neutral cell. Where such a neutral has one pair and no spin, the defect's point charge is shifted by the dipole of the ions' moves. With a distant carrier the correction is rough, and can be off by more than the error stated below.", "known_error": "In our tests, mostly on vacancies, H and main-group guests in oxides and nitrides, a site's thermodynamic level in HSE06 moved by 0.05 eV in VASP at the same structures (root mean square), by 0.2 in a cell four times as large, and by 0.2 with 60% more starts, which moved a mean of six sites by 0.1. Most hardly moved, and a few by 1 eV or more. Those starts moved HSE06's vertical levels by 0.4 eV, and formation energies in both HSE06 and r²SCAN by 0.2, apart from two sites in Si₃N₄. Where we compared them, HSE06's gaps of such cells lay from about 1.5 eV under measured ones (SiO₂ and AlN) to about 1 over (Nb₂O₅), so whether a level near an edge is in a real film's gap isn't settled.", "check_against_measurements": "In HSE06, eleven vertical levels in amorphous oxides were 0.9 eV from measured absorption, photoemission and detrapping energies (root mean square), which misses our bar of 0.6, though an absorption also has the attraction that these leave out. The error in a change was 1.2 eV, against 2.1 for predicting none. HSE06's thermodynamic levels in two silicate glasses failed against redox potentials in melts: under 80% of pairs were in order, and changes were worse than predicting none. A melt compensates each charge and these cells don't, and the errors follow the defect's charge, by about 1 eV for each unit.", "definitions": "A level is the Fermi level at which two relaxed charges are equal in energy, whatever barrier lies between them. A vertical level keeps the atoms of its first charge, and has no attraction between electron and hole. Each method's edges are its own highest filled and lowest empty levels of the same cell with nothing added. They can be tail states, and they and the film's own traps can lie on the miscoordinated atoms that a fast quench leaves. U is the level at which a charge gains an electron less that at which it loses one. It is given only at sites where every carrier is on or beside the defect, and the spin on the Ni changes in both steps with no bond between anions made or broken, so its mean needn't be the difference of the mean levels. A carrier counts as spread if under about half of it lies in a sphere of 15 atoms' volume. So small a cell can't hold a shallow, hydrogen-like state. A state with no unpaired electron is spin-restricted. Some vertical levels' final states were also tried with two unpaired electrons, of parallel or opposed spins, and the lowest that is on or beside the defect counts. Each method has its own state of each charge, which is the lowest that it found before any correction, except that one with a spread carrier has to be 0.7 eV lower to count, and one with a carrier trapped elsewhere 0.5 eV. Charges that weren't tried can be lower, as the film itself can trap further carriers. A bond is any contact within 0.45 Å of the covalent radii's sum that no third atom bridges at over 80°. But two cations, or two anions, that have two N or O neighbours in common count as bonded only if they share a filled orbital near the gap. Formation energies have the Fermi level at the method's own valence edge, and exchange atoms with fcc Ni and α-Ga. They leave out what the glass itself gained, where undoing the defect shows a gain. If the Ni held all the change, its formal valence would be the charge plus 3. An atom's spin or share is that in its Voronoi cell. Where a state lists contacts between the film's cations, two that have an N or O neighbour in common appear only if they share a filled orbital near the gap. A real bond can be missing from that list.", "charges_tried": ["+1", "0", "−1", "−2"], "site": "3 of 6", "place_angstrom": [1.56, 3.1, 3.45], "bonds_of_the_Ga_that_was_there_in_r2scan": "O at 1.85, O at 1.89, O at 1.96, O at 2.03, O at 2.10 Å", "the_host_cells_atoms_by_number_of_bonds_in_r2scan": {"Ga": {"4": 9, "5": 6}, "In": {"5": 5, "6": 10}, "O": {"3": 24, "4": 36}, "Zn": {"4": 10, "5": 5}}, "structure_before_relaxing_made_from_the_r2scan_host": {"lattice_angstrom": [[11.193, -0.262, -0.136], [-0.263, 10.803, -0.078], [-0.131, -0.079, 10.673]], "positions_angstrom": {"Ga1": [0.13, 7.38, 0.63], "Ga2": [2.57, 9.74, 6.59], "Ga3": [3.86, 1.04, 4.49], "Ga4": [5.54, 6.13, 0.78], "Ga5": [6.96, 1.76, 7.5], "Ga6": [9.32, 9.32, 11.38], "Ga7": [7.17, 3.53, 2.09], "Ga8": [4.3, 9.15, 3.38], "Ga9": [9.48, 0.46, 6.67], "Ga10": [9.74, 8.74, 3.86], "Ga11": [3.21, 8.13, 0.65], "Ga12": [6.94, 7.1, 3.56], "Ga13": [5.36, 2.3, 10.32], "Ga14": [8.97, 8.47, 6.85], "In15": [2.09, 1.77, 6.79], "In16": [7.76, 2.2, 4.61], "In17": [4.68, 3.79, 7.03], "In18": [1.55, 6.71, 3.29], "In19": [4.29, 6.9, 5.77], "In20": [10.52, 3.91, 1.05], "In21": [4.56, 4.21, 3.6], "In22": [0.8, 10.43, 9.0], "In23": [10.08, 5.67, 8.34], "In24": [3.47, 1.12, 1.37], "In25": [7.38, 5.16, 6.05], "In26": [1.71, 4.87, 6.41], "In27": [4.36, 10.01, 8.98], "In28": [6.05, 9.75, 5.97], "In29": [10.47, 2.58, 8.89], "O30": [6.67, 5.79, 10.16], "O31": [5.87, 8.57, 9.52], "O32": [6.16, 5.68, 4.44], "O33": [0.9, 1.2, 2.87], "O34": [2.98, 0.22, 8.07], "O35": [9.38, 7.53, 10.98], "O36": [10.04, 7.03, 6.79], "O37": [8.85, 4.21, 4.88], "O38": [2.71, 8.86, 9.72], "O39": [5.22, -0.16, 4.45], "O40": [5.42, 5.82, 7.2], "O41": [2.51, 4.77, 2.8], "O42": [8.6, 4.72, 1.95], "O43": [3.66, 4.84, 5.39], "O44": [9.15, 9.92, 8.02], "O45": [8.77, 7.16, 3.83], "O46": [5.62, 4.69, 1.85], "O47": [3.22, 7.77, 4.12], "O48": [0.42, 6.83, 9.6], "O49": [-0.2, 3.56, 3.12], "O50": [3.35, 2.34, 3.22], "O51": [8.77, 1.85, 7.92], "O52": [-0.13, 6.12, 1.99], "O53": [9.45, 4.27, 9.84], "O54": [0.45, 5.91, 4.91], "O55": [8.03, 5.49, 7.95], "O56": [7.86, 10.2, 0.2], "O57": [9.86, 1.55, 5.19], "O58": [4.2, 8.91, 6.79], "O59": [9.37, 9.59, 5.44], "O60": [5.9, 2.95, 8.68], "O61": [3.92, 3.08, 0.32], "O62": [7.15, 2.77, 0.35], "O63": [11.04, 4.04, 7.35], "O64": [5.83, 8.32, 4.36], "O65": [7.58, 0.6, 5.98], "O66": [0.3, 1.29, 7.91], "O67": [6.65, 3.17, 6.26], "O68": [9.58, 9.92, 2.47], "O69": [3.78, 6.37, 0.36], "O70": [10.19, 1.86, 0.18], "O71": [6.25, 0.13, 8.1], "O72": [2.97, 10.47, 2.74], "O73": [1.63, 8.0, 1.54], "O74": [8.46, 1.89, 2.61], "O75": [1.28, 3.08, 5.32], "O76": [-0.26, 9.97, 10.75], "O77": [1.03, 9.05, 7.35], "O78": [1.89, 1.07, 10.51], "O79": [2.33, 6.77, 6.89], "O80": [4.07, 2.02, 6.03], "O81": [2.71, 3.54, 7.93], "O82": [0.37, 8.59, 4.12], "O83": [4.63, 8.82, 1.57], "O84": [7.16, 8.22, 7.02], "O85": [6.14, 2.79, 3.45], "O86": [6.78, 7.31, 1.72], "O87": [5.08, 0.62, 0.07], "O88": [1.14, 3.99, 0.0], "O89": [2.34, 0.1, 5.33], "Zn90": [9.83, 5.36, 3.58], "Zn91": [2.28, 2.82, 9.67], "Zn92": [7.39, 9.79, 8.87], "Zn93": [10.49, 3.36, 5.53], "Zn94": [0.44, 1.03, 1.0], "Zn95": [2.74, 4.76, 0.84], "Zn96": [8.29, 6.26, 0.84], "Zn97": [6.44, 6.92, 8.48], "Zn98": [6.34, 9.05, 0.74], "Zn99": [7.48, 4.16, 9.4], "Zn100": [1.2, 10.24, 3.52], "Zn101": [8.39, 1.27, 0.77], "Zn102": [10.22, 1.29, 3.25], "Zn103": [0.48, 7.66, 5.94], "Zn104": [1.86, 7.53, 8.55], "Ni105": [1.56, 3.1, 3.45]}}, "gap_in_hse06_ev": 2.7, "gap_in_r2scan_ev": 1.5, "levels": [{"charges": "+1/0", "above_valence_edge_in_hse06_ev": 0.59, "below_conduction_edge_in_hse06_ev": 2.11, "above_valence_edge_in_r2scan_ev": 0.01, "notes_on_hse06": ["Here the spin changes on the atoms beside the Ni, and hardly on the Ni itself."]}, {"charges": "0/−1", "above_valence_edge_in_hse06_ev": 1.52, "below_conduction_edge_in_hse06_ev": 1.18, "above_valence_edge_in_r2scan_ev": 1.19}, {"charges": "−1/−2", "above_valence_edge_in_hse06_ev": null, "below_conduction_edge_in_hse06_ev": null, "notes_on_hse06": ["Here there is no value, as a carrier is spread over the cell at charge −2."]}], "vertical_levels": [{"from_charge": "+1", "to_charge": "0", "above_valence_edge_in_hse06_ev": 1.56, "below_conduction_edge_in_hse06_ev": 1.14}, {"from_charge": "0", "to_charge": "+1", "above_valence_edge_in_hse06_ev": -0.24, "below_conduction_edge_in_hse06_ev": 2.94, "notes_on_hse06": ["Here it lies within the valence band."]}, {"from_charge": "0", "to_charge": "−1", "above_valence_edge_in_hse06_ev": 2.76, "below_conduction_edge_in_hse06_ev": -0.05, "notes_on_hse06": ["Here it lies within the conduction band."]}, {"from_charge": "−1", "to_charge": "0", "above_valence_edge_in_hse06_ev": 0.44, "below_conduction_edge_in_hse06_ev": 2.26}], "states_in_hse06": [{"charge": "+1", "unpaired_electrons": 2, "carriers": "on or beside the defect", "lowest_of_the_charges_tried_at_fermi_levels": "below 0.59 eV", "formation_energy_in_r2scan_ev": 2.87, "correction_included_in_hse06_ev": 0.13, "bonds_of_the_added_Ni": "O at 1.77, O at 1.86, O at 1.94, O at 1.94, O at 2.01 Å", "atoms_with_most_spin": [{"atom": "Ni105", "spin": 0.94}, {"atom": "O49", "spin": 0.79, "from_the_added_atom_angstrom": 1.8, "bonds": "Ni at 1.77, In at 2.20 Å"}, {"atom": "O75", "spin": 0.12, "from_the_added_atom_angstrom": 2.0, "bonds": "Ni at 2.01, Zn at 2.05, In at 2.11, In at 2.13 Å"}], "other_minima": [{"uncorrected_energy_over_this_in_hse06_ev": 0.43, "unpaired_electrons": 4}, {"uncorrected_energy_over_this_in_hse06_ev": 0.66, "unpaired_electrons": 0}], "unpaired_electrons_tried_in_either_method": [0, 2, 4], "starts": {"HSE06": 3, "r²SCAN": 19}, "largest_force_ev_per_angstrom": 0.018, "relaxed_positions_of_atoms_that_moved_over_0.15_angstrom": {"Ga9": [9.31, 0.4, 6.6], "O49": [0.0, 3.63, 3.11], "O66": [0.45, 1.37, 8.06], "Zn102": [10.13, 0.95, 3.34], "Ni105": [1.65, 3.04, 3.3]}}, {"charge": "0", "unpaired_electrons": 1, "carriers": "on or beside the defect", "lowest_of_the_charges_tried_at_fermi_levels": "above 0.59 eV and below 1.52 eV", "formation_energy_in_r2scan_ev": 2.88, "bonds_of_the_added_Ni": "O at 1.80, O at 1.91, O at 1.93, O at 2.01, O at 2.01 Å", "atoms_with_most_spin": [{"atom": "Ni105", "spin": 1.02}], "other_minima": [{"uncorrected_energy_over_this_in_hse06_ev": 0.24, "unpaired_electrons": 3}], "unpaired_electrons_tried_in_either_method": [1, 3], "starts": {"HSE06": 2, "r²SCAN": 13}, "largest_force_ev_per_angstrom": 0.03, "relaxed_positions_of_atoms_that_moved_over_0.15_angstrom": {"Ga9": [9.33, 0.42, 6.6], "O66": [0.43, 1.36, 8.05], "Ni105": [1.58, 3.0, 3.3]}}, {"charge": "−1", "unpaired_electrons": 2, "carriers": "on or beside the defect", "lowest_of_the_charges_tried_at_fermi_levels": "above 1.52 eV", "formation_energy_in_r2scan_ev": 4.06, "correction_included_in_hse06_ev": 0.14, "bonds_of_the_added_Ni": "O at 1.95, O at 2.01, O at 2.03, O at 2.13, O at 2.18 Å", "atoms_with_most_spin": [{"atom": "Ni105", "spin": 1.75}], "unpaired_electrons_tried_in_either_method": [0, 2], "starts": {"HSE06": 1, "r²SCAN": 13}, "largest_force_ev_per_angstrom": 0.03, "relaxed_positions_of_atoms_that_moved_over_0.15_angstrom": {"Ga9": [9.33, 0.4, 6.6], "O32": [6.09, 5.83, 4.51], "O41": [2.61, 4.91, 2.8], "O64": [5.98, 8.53, 4.16], "O66": [0.4, 1.34, 8.06]}}, {"charge": "−2", "unpaired_electrons": 1, "carriers": "some spread over the cell", "bonds_of_the_added_Ni": "O at 1.95, O at 2.01, O at 2.03, O at 2.13, O at 2.17 Å", "atoms_with_most_spin": [{"atom": "Ni105", "spin": 1.74}], "other_minima": [{"uncorrected_energy_over_this_in_hse06_ev": 0.01, "unpaired_electrons": 3}], "unpaired_electrons_tried_in_either_method": [1, 3], "starts": {"HSE06": 4, "r²SCAN": 14}, "largest_force_ev_per_angstrom": 0.015, "relaxed_positions_of_atoms_that_moved_over_0.15_angstrom": {"O32": [6.08, 5.87, 4.51], "O41": [2.61, 4.92, 2.8], "O64": [6.04, 8.6, 4.11], "O84": [7.11, 8.14, 6.89]}}]}